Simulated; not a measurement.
{"formula": "Sc4MnZn3", "space_group": "P4/mmm", "property": "magnetic ground state among collinear orders", "method": {"name": "r²SCAN", "program": "dft", "known_error": "On metals of V to Ni other than oxides and halides in our tests, it told rightly whether a magnet has a net moment or is an antiferromagnet in 82 of 96, made strong magnets' net moments 14% too large on average, and gave moments to 13 of 22 that have no magnetic order. Its competing phases and elements may have used any of our builds. Put on one zero, their energies agreed within 0.13 meV per atom in nine of ten, but about one magnetic run in fifty ended in another state."}, "notes": ["The moments are spins alone, and a site's is that within a sphere whose radius is about 0.4 of its atom's shortest bond.", "A label such as Sc1 counts that element's sites, in the structure's order.", "Moments that are too large can reverse the polarisation's sign, as they do in iron.", "In our tests r²SCAN made most magnetic metals' net moments too large, a few by over half. A weak moment can be several times too large, and even a large one may not be real."], "caution": "Some of these results are doubtful; see the notes after them.", "values": {"magnetic_order": "ferromagnetic", "kind_of_order_is_decided_in_this_method": false, "net_moment_μB_per_formula_unit": 2.85, "magnetisation_T": 0.22, "site_moments_μB": {"Sc1": -0.26, "Mn": 3.86}, "spin_polarisation_at_fermi_level_percent": -27, "list_of_orders": [{"order": "parallel spins", "energy_meV_per_magnetic_atom": 0}, {"order": "spins opposed in none of the Mn–Mn pairs at 3.34 Å, none at 4.72 Å and all at 13.42 Å", "energy_meV_per_magnetic_atom": 9.9}, {"order": "spins opposed in 1/4 of the Mn–Mn pairs at 3.34 Å, half at 4.72 Å and none at 13.42 Å", "energy_meV_per_magnetic_atom": 67}, {"order": "spins opposed in half of the Mn–Mn pairs at 3.34 Å, all at 4.72 Å and all at 13.42 Å", "energy_meV_per_magnetic_atom": 70}, {"order": "spins opposed in all of the Mn–Mn pairs at 3.34 Å, none at 4.72 Å and none at 13.42 Å", "energy_meV_per_magnetic_atom": 225}]}, "structure": {"cell": {"a": 3.341, "c": 13.42}, "sites": [["Sc", "2g", 0, 0, 0.1268], ["Sc", "2g", 0, 0, 0.3759], ["Mn", "1c", 0.5, 0.5, 0], ["Zn", "1d", 0.5, 0.5, 0.5], ["Zn", "2h", 0.5, 0.5, 0.2511]], "relaxed_in": "r²SCAN", "starting_structure": "a calculated one from the Alexandria database"}, "ground_state": {"method": "r²SCAN", "program": "dft", "energy_above_hull_meV_per_atom": 22}, "notes_on_the_results": {"notes": ["By their coarse meshes of k-points, the list's energies can be several meV off.", "The polarisation is averaged over about 0.1 eV, and is negative since it favours the minority spin.", "The magnetic order is undecided, since the lowest states are too close to rank with confidence. One of them has opposed spins and no net moment, and the values are for another. The opposed moments on Sc are too small to count in the order's name, and over 0.5 μB they would make it ferrimagnetic.", "This is the lowest state found from eight collinear starts. The list's distances and energies, per Mn, are from rougher runs with fewer k-points, on the structure relaxed from parallel spins. With the full k-points, and relaxed only where that promised a gain, the best other state of short period lies 4.7 meV per Mn higher. An order that turns over less often, as with two layers up and two down, or unevenly, as with one spin in four, lies closer to parallel spins, at +3.4 meV per Mn with the full k-points, but isn't counted as the best other state. The list leaves out further states, from +84 up."]}}